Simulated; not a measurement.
{"property": "formation energy and charge levels of a defect in a 2D semiconductor or insulator", "host": "monolayer WS₂ (2H)", "formula": "WS2", "defect": "Pd on a site of W", "symbol": "Pd_W", "series": ["Atoms on a site of W, in monolayer WS₂, with what is put in changing", "Monolayers with Pd on the site of a cation, with the host changing"], "method": "Plane-wave PAW DFT in our DFT code, on a free-standing monolayer that repeats only in its plane, with no symmetry and no vibrations. r²SCAN+rVV10 made 88 rough relaxations in a cell of 48 sites at one k-point, from different sites, remade bonds, random moves and net spins, and from the lowest neutral shapes among 120 relaxations in the learned potential PET-MAD and in another. r²SCAN+rVV10 relaxed the lowest few at each charge in the main cell of 108 sites at Γ, and HSE06, which has no dispersion here, relaxed the lowest few of those, and each charge's shape at the next. r²SCAN+rVV10 also tried HSE06's lowest. rev-vdW-DF2 relaxed only r²SCAN+rVV10's lowest, or failing that HSE06's. Each of these three functionals has its own lattice, which is held. Forces were brought under 0.025 eV/Å. The charges from −2 to +2 were tried. The screened hybrid is a single point on HSE06's structure. It is r²SCAN with a share of exact exchange that follows the sheet's calculated screening, from 7% at short range to 100% at long range. Spin–orbit coupling is only in the values that name it, which are single points with any moment along the normal. Each listed charge's lowest state in the main cell was tested by our DFT code's search for lower electronic states. A charged cell is corrected to a lone defect by our own form of the dielectric-slab correction (after Komsa and others, Phys. Rev. X 4, 031044), with r²SCAN+rVV10's static polarisabilities and the far atoms' potentials.", "lab_check_and_known_error": "This kind missed its lab check for levels, sites and ionisation energies, and passed it for the type of doping. The levels were measured by tunnelling in Mo and W dichalcogenides on substrates, while these sheets are free, and are themselves uncertain by 0.1 to 0.35 eV. With spin–orbit shifts added, HSE06's one-electron levels missed 21 measured depths by 0.30 eV on average (14% of the gap, against a mark of 10%), mostly by being shallower, and ordered 87% of clearly different pairs rightly. Its charge transition levels missed 12 by 0.29 eV (15%), the screened hybrid's by 0.27 (14%), and both ordered only 55% rightly. HSE06 had the measured type of doping in 24 of 26 cases, and the site, shape or spin in 10 of 14, some of them measured on thicker crystals, and two hosts' ionisation energies missed by 3% on average. Before doubtful measurements were set aside those were 25 of 29, 10 of 15 and, for three hosts, 6%. No formation energy was checked against a measurement. In r²SCAN+rVV10, and mostly in Mo and W dichalcogenides, a cell about twice as large moved formation energies and levels by 0.02 eV on average (under 1% of the mean energy or gap), though a shallow carrier's can move by 0.2. In that functional VASP repeated 49 formation energies to 0.02 eV on average (0.7% of their mean size), and 99 levels to under 0.01 eV (0.3% of the gap). In 59 cases from across this kind, a search with three times the starts found an HSE06 state that was over 0.1 eV lower (4% of a typical gap) at 10 of 195 charges, by up to 0.85 eV, though at none in a Mo or W dichalcogenide.", "definitions": "A defect counts as named while its guests stay near their sites and no other atom leaves its own by most of a bond. Other defects of the same atoms, such as swaps, weren't searched in full. Charge transition levels are thermodynamic, between the lowest shapes and spins found at each charge, and include the weakly screened energy of charging a sheet in vacuum. Of the band gaps, only the screened hybrid's and G₀W₀'s have that energy too, so a level just beyond another method's edge (a negative depth) can be inside a free sheet's gap. The screened hybrid's depths can be a few tenths of an eV too large, as its gap is mostly wider than G₀W₀'s and lacks spin–orbit coupling. A substrate or a dielectric would narrow the gap, and make donors and acceptors shallower. A carrier spreads over the cell if its mean weight on the outer half of the atoms is over 60% of that on all. A charge that is only such a carrier isn't counted, and a method that doesn't hold a charge has no value for its levels. A defect that is positive at mid-gap acts as a donor, and one that is negative as an acceptor, while a neutral one may still be a deep trap. There two charges are given where a level lies within 0.1 eV, and a neutral defect's spread carrier counts as given up. The screening length is 2π times the in-plane polarisability. One-electron levels are Kohn–Sham eigenvalues above that method's valence band, aligned by the far atoms with no charge correction. They're among the ten bands on either side of the last filled one, less those that spread over the cell. Without spin or spin–orbit coupling each holds two electrons. HSE06's solid reservoirs have r²SCAN+rVV10's cells, which are scaled to its own minimum unless they hold layers, chains or molecules. In a limit that is rich in one of the host's elements, the monolayer sets the other's, and no further compound is considered. A method in which the monolayer is unstable against its elements has no such limits. Heights count from the bent sheet, and nearest atoms are in Å from the defect's middle, with z along the normal. Moments are Hirshfeld's. A small v is a vacancy.", "notes": ["HSE06 suits metals poorly, so its formation energies that rest on metallic Pd are less sure, though the levels don't rest on that. In HSE06, r²SCAN+rVV10 and rev-vdW-DF2 that metal has a cohesion of about 3.0, 4.4 and 4.0 eV an atom.", "Pd_W(0) has another spin within 0.05 eV in HSE06, so its spin is undecided.", "Pd_W(0) has opposed moments in HSE06, which favours them, so it may be a broken-symmetry stand-in for the true spin state. Its largest moment is 0.3 μB there, and 0.3 in r²SCAN+rVV10.", "Pd_W(-2) fits the model of its charge poorly, so its correction is less sure.", "In HSE06 the level to the charge +2 lies well inside the valence band, and isn't listed."], "host_values": {"lattice_constants_Å": {"HSE06": [3.159], "r²SCAN+rVV10": [3.17], "rev-vdW-DF2": [3.173]}, "bonds_in_HSE06_Å": {"W–S": [2.4]}, "band_gap_eV": {"HSE06": 2.36, "screened hybrid": 2.93, "r²SCAN+rVV10": 1.97, "rev-vdW-DF2": 1.86, "r²SCAN+rVV10 with spin–orbit coupling": 1.71, "G₀W₀ from r²SCAN, on HSE06's structure": 2.7}, "valence_band_from_the_vacuum_eV": {"HSE06": -6.11, "screened hybrid": -6.43, "r²SCAN+rVV10": -5.95, "rev-vdW-DF2": -5.93, "r²SCAN+rVV10 with spin–orbit coupling": -5.72}, "static_screening_length_in_r²SCAN+rVV10_Å": 37.7, "formation_energy_eV_per_formula_unit": {"HSE06": -2.74, "r²SCAN+rVV10": -2.55, "rev-vdW-DF2": -2.49}}, "formation_energy_when_neutral_eV": {"from fcc Pd and bcc W": {"HSE06": 5.14, "r²SCAN+rVV10": 4.93, "rev-vdW-DF2": 4.78}, "on the two limits": "They are lower bounds, since a guest's own compounds with the host's elements may form first, which can raise them by several eV.", "W-rich, with Pd from fcc Pd": {"HSE06": 5.14, "r²SCAN+rVV10": 4.93, "rev-vdW-DF2": 4.78}, "S-rich, with Pd from fcc Pd": {"HSE06": 2.4, "r²SCAN+rVV10": 2.38, "rev-vdW-DF2": 2.29}}, "charge_with_the_Fermi_level_at_mid_gap": {"HSE06": "0", "screened hybrid": "0", "r²SCAN+rVV10": "0", "rev-vdW-DF2": "0"}, "charges_stable_within_the_gap": {"HSE06": [1, 0, -1], "screened hybrid": [1, 0, -1]}, "charge_transition_levels": [{"transition": "(+1/0)", "from_the_vacuum_eV": {"HSE06": -5.62, "screened hybrid": -5.64, "r²SCAN+rVV10": -5.64, "rev-vdW-DF2": -5.71, "r²SCAN+rVV10 with spin–orbit coupling": -5.63}, "above_the_valence_band_eV": {"HSE06": 0.49, "screened hybrid": 0.79, "r²SCAN+rVV10": 0.32, "rev-vdW-DF2": 0.22, "r²SCAN+rVV10 with spin–orbit coupling": 0.09}, "below_the_conduction_band_eV": {"HSE06": 1.87, "screened hybrid": 2.14, "r²SCAN+rVV10": 1.66, "rev-vdW-DF2": 1.64, "r²SCAN+rVV10 with spin–orbit coupling": 1.62}}, {"transition": "(0/-1)", "from_the_vacuum_eV": {"HSE06": -4.5, "screened hybrid": -4.51, "r²SCAN+rVV10": -4.52, "rev-vdW-DF2": -4.55, "r²SCAN+rVV10 with spin–orbit coupling": -4.51}, "above_the_valence_band_eV": {"HSE06": 1.62, "screened hybrid": 1.92, "r²SCAN+rVV10": 1.43, "rev-vdW-DF2": 1.38, "r²SCAN+rVV10 with spin–orbit coupling": 1.21}, "below_the_conduction_band_eV": {"HSE06": 0.74, "screened hybrid": 1.01, "r²SCAN+rVV10": 0.54, "rev-vdW-DF2": 0.49, "r²SCAN+rVV10 with spin–orbit coupling": 0.5}}, {"transition": "(-1/-2)", "from_the_vacuum_eV": {"HSE06": -3.41, "screened hybrid": -3.42, "r²SCAN+rVV10": -3.45, "rev-vdW-DF2": -3.51, "r²SCAN+rVV10 with spin–orbit coupling": -3.44}, "above_the_valence_band_eV": {"HSE06": 2.71, "screened hybrid": 3.01, "r²SCAN+rVV10": 2.51, "rev-vdW-DF2": 2.42, "r²SCAN+rVV10 with spin–orbit coupling": 2.29}, "below_the_conduction_band_eV": {"HSE06": -0.35, "screened hybrid": -0.08, "r²SCAN+rVV10": -0.53, "rev-vdW-DF2": -0.55, "r²SCAN+rVV10 with spin–orbit coupling": -0.57}}], "agreement_of_the_methods": "HSE06, r²SCAN+rVV10 and rev-vdW-DF2 agree on the sign of the formation energy from the elements, and span 0.36 eV, or 7% of the largest. HSE06, screened hybrid, r²SCAN+rVV10 and rev-vdW-DF2 agree on its charge at mid-gap. From the vacuum, the 4 functionals' (+1/0) levels span 0.09 eV, or 4% of HSE06's gap. From the vacuum, the 4 functionals' (0/-1) levels span 0.05 eV, or 2% of HSE06's gap. From the vacuum, the 4 functionals' (-1/-2) levels span 0.10 eV, or 4% of HSE06's gap.", "states": [{"charge": 1, "method": "HSE06", "net_spin_μB": 1, "structure": "One Pd lies 0.16 Å along the normal and 0.49 Å sideways from a site of W, with 5 S at 2.32 (×2), 2.34 (×2) and 2.63 Å and 5 W at 2.82, 2.86, 3.18, 3.35 and 3.59 Å. From it, that site's other neighbours are 1 S at 3.15 Å.", "largest_moments_μB": ["W 0.33", "W 0.31", "W 0.08"], "Bader_charges_e": ["Pd +0.29"], "one_electron_levels_in_the_gap_eV": {"HSE06": ["0.30: up, filled, 59% on W, 37% on S", "1.18: up, empty, 53% on W, 41% on S, 7% on Pd", "1.46: up, empty, 51% on W, 36% on S, 13% on Pd", "1.78: up, empty, 63% on S, 30% on Pd, 7% on W", "1.15: down, empty, 57% on W, 37% on S, 6% on Pd", "1.33: down, empty, 49% on W, 41% on S, 10% on Pd", "1.62: down, empty, 56% on W, 35% on S, 9% on Pd", "1.84: down, empty, 63% on S, 29% on Pd, 7% on W"], "r²SCAN+rVV10 with spin–orbit coupling": ["0.14: filled", "0.52: empty", "0.60: empty", "0.77: empty", "0.85: empty", "0.96: empty", "1.02: empty", "1.08: empty"]}, "charge_correction_eV": 0.76, "nearest_atoms": ["Pd 0.00 0.00 0.18", "S 1.18 -1.22 -1.44", "S -0.37 1.73 1.68", "S 1.28 -1.28 1.63", "S -1.96 -1.25 1.41", "S -0.36 1.62 -1.47", "S -2.13 -1.34 -1.71", "W 1.22 2.54 0.07", "W 2.84 -0.35 0.06", "W -1.94 2.51 0.03", "W -3.56 -0.40 -0.10", "W 1.22 -3.12 0.02", "W -2.00 -3.10 -0.09", "S 2.80 1.53 1.61", "S 2.77 1.52 -1.48"], "next_states_found": [{"higher_by_eV": {"HSE06": 0.3}, "net_spin_μB": 3, "structure": "One Pd lies 0.40 Å sideways from a site of W, with 6 S at 2.34 (×4) and 2.71 (×2) Å and 6 W at 2.88 (×2), 3.29 (×2) and 3.57 (×2) Å."}]}, {"charge": 0, "method": "HSE06", "net_spin_μB": 0, "structure": "One Pd lies 0.14 Å along the normal and 0.55 Å sideways from a site of W, with 5 S at 2.33 (×4) and 2.68 Å and 4 W at 2.78 (×2) and 3.30 (×2) Å. From it, that site's other neighbours are 1 S at 3.12 Å.", "largest_moments_μB": ["W 0.35", "W -0.35", "W 0.23", "W -0.23"], "Bader_charges_e": ["Pd +0.32"], "one_electron_levels_in_the_gap_eV": {"HSE06": ["0.14: up, filled, 85% on S, 8% on W, 7% on Pd", "0.56: up, filled, 56% on W, 39% on S, 5% on Pd", "1.52: up, empty, 53% on W, 40% on S, 7% on Pd", "1.74: up, empty, 54% on W, 35% on S, 11% on Pd", "2.13: up, empty, 62% on S, 30% on Pd, 8% on W", "0.14: down, filled, 85% on S, 8% on W, 7% on Pd", "0.56: down, filled, 56% on W, 39% on S, 5% on Pd", "1.52: down, empty, 53% on W, 40% on S, 7% on Pd", "1.74: down, empty, 54% on W, 35% on S, 11% on Pd", "2.13: down, empty, 62% on S, 30% on Pd, 8% on W"], "r²SCAN+rVV10 with spin–orbit coupling": ["0.02 (×2): filled", "0.38 (×2): filled", "0.92 (×2): empty", "1.10 (×2): empty", "1.34 (×2): empty"]}, "nearest_atoms": ["Pd 0.00 0.00 0.15", "S -2.05 -1.18 1.42", "S -0.49 1.71 1.64", "S 1.23 -1.28 1.64", "S -0.48 1.60 -1.46", "S 1.14 -1.22 -1.47", "S -2.19 -1.27 -1.68", "W 2.76 -0.33 0.06", "W 1.09 2.56 0.06", "W -3.67 -0.30 -0.08", "W -2.10 -3.03 -0.08", "W -2.11 2.54 0.02", "W 1.14 -3.09 0.02", "S 2.69 1.55 1.59", "S 2.67 1.54 -1.48"], "next_states_found": [{"higher_by_eV": {"HSE06": 0.02}, "net_spin_μB": 2, "structure": "One Pd lies 0.09 Å along the normal and 0.53 Å sideways from a site of W, with 5 S at 2.32 (×4) and 2.78 Å and 4 W at 2.79 (×2) and 3.30 (×2) Å. From it, that site's other neighbours are 1 S at 3.06 Å."}, {"higher_by_eV": {"HSE06": 0.1}, "net_spin_μB": 0, "structure": "One Pd lies 0.15 Å along the normal and 0.55 Å sideways from a site of W, with 5 S at 2.33 (×4) and 2.63 Å and 4 W at 2.76, 2.82, 3.18 and 3.39 Å. From it, that site's other neighbours are 1 S at 3.15 Å."}]}, {"charge": -1, "method": "HSE06", "net_spin_μB": 1, "structure": "One Pd lies 0.59 Å sideways from a site of W, with 5 S at 2.31 (×4) and 2.87 Å and 4 W at 2.75 (×2), 3.29 and 3.35 Å. From it, that site's other neighbours are 1 S at 3.00 Å.", "largest_moments_μB": ["W 0.43", "W 0.12", "S 0.10", "W -0.08", "S 0.08", "W 0.07"], "Bader_charges_e": ["Pd +0.33"], "one_electron_levels_in_the_gap_eV": {"HSE06": ["0.24: up, filled, 87% on S, 7% on Pd, 6% on W", "0.75: up, filled, 56% on W, 39% on S, 5% on Pd", "0.97: up, filled, 55% on W, 41% on S", "1.83: up, empty, 51% on W, 35% on S, 14% on Pd", "2.34: up, empty, 62% on S, 30% on Pd, 9% on W", "0.47: down, filled, 88% on S, 7% on Pd, 6% on W", "0.95: down, filled, 59% on W, 36% on S", "1.79: down, empty, 46% on W, 44% on S, 10% on Pd", "1.88: down, empty, 59% on W, 33% on S, 8% on Pd"], "r²SCAN+rVV10 with spin–orbit coupling": ["0.16: filled", "0.34: filled", "0.53: filled", "0.73: filled", "0.79: filled", "1.17: empty", "1.22: empty", "1.25: empty", "1.56 (×2): empty"]}, "charge_correction_eV": 0.8, "nearest_atoms": ["Pd 0.00 0.00 -0.05", "S 1.12 -1.29 1.50", "S 1.15 -1.31 -1.56", "S -0.51 1.62 1.53", "S -0.51 1.66 -1.59", "S -2.11 -1.26 -1.52", "S -2.15 -1.29 1.60", "W 1.07 2.53 -0.02", "W 2.73 -0.39 -0.02", "W -3.67 -0.37 0.02", "W -2.07 -3.10 0.02", "W 1.09 -3.17 -0.01", "W -2.12 2.52 -0.01", "S 2.66 1.50 -1.55", "S 2.65 1.49 1.52"], "next_states_found": [{"higher_by_eV": {"HSE06": 0.21}, "net_spin_μB": 3, "structure": "One Pd lies 0.05 Å along the normal and 0.55 Å sideways from a site of W, with 5 S at 2.31 (×4) and 2.87 Å and 4 W at 2.80 (×2) and 3.29 (×2) Å. From it, that site's other neighbours are 1 S at 3.04 Å."}]}, {"charge": -2, "method": "HSE06", "net_spin_μB": 0, "structure": "One Pd lies 0.60 Å sideways from a site of W, with 4 S at 2.31 Å and 4 W at 2.74 (×2) and 3.35 (×2) Å. From it, that site's other neighbours are 2 S at 2.94 Å.", "Bader_charges_e": ["Pd +0.35"], "one_electron_levels_in_the_gap_eV": {"HSE06": ["0.02: filled, 62% on W, 38% on S", "0.63: filled, 88% on S, 7% on Pd, 5% on W", "1.05: filled, 59% on W, 37% on S, 5% on Pd", "1.36: filled, 53% on W, 43% on S", "1.99: empty, 51% on W, 35% on S, 14% on Pd"], "r²SCAN+rVV10 with spin–orbit coupling": ["0.44 (×2): filled", "0.84 (×2): filled", "1.12 (×2): filled", "1.36 (×2): empty"]}, "charge_correction_eV": 3.17, "nearest_atoms": ["Pd 0.00 0.00 0.00", "S -0.57 1.63 1.53", "S -0.57 1.63 -1.53", "S 1.12 -1.31 1.53", "S 1.13 -1.31 -1.53", "S -2.14 -1.24 -1.57", "S -2.14 -1.24 1.58", "W 1.02 2.54 0.00", "W 2.71 -0.38 0.00", "W -3.70 -0.29 0.00", "W -2.10 -3.06 0.00", "W -2.19 2.54 0.00", "W 1.11 -3.17 0.00", "S 2.61 1.51 -1.53", "S 2.61 1.51 1.53"], "next_states_found": [{"higher_by_eV": {"HSE06": 0.08}, "net_spin_μB": 2, "structure": "One Pd lies 0.62 Å sideways from a site of W, with 4 S at 2.30 Å and 4 W at 2.75 (×2), 3.28 and 3.36 Å. From it, that site's other neighbours are 2 S at 2.97 Å."}]}], "lowest_neutral_shapes_of_the_search": [{"method": "r²SCAN+rVV10, roughly, in the small cell", "above_the_lowest_eV": 0.0, "net_spin_μB": 0, "structure": "One Pd lies 0.18 Å along the normal and 0.56 Å sideways from a site of W, with 5 S at 2.33 (×4) and 2.59 Å and 4 W at 2.78 (×2) and 3.31 (×2) Å. From it, that site's other neighbours are 1 S at 3.18 Å."}, {"method": "r²SCAN+rVV10, roughly, in the small cell", "above_the_lowest_eV": 0.05, "net_spin_μB": 0, "structure": "One Pd lies 0.59 Å sideways from a site of W, with 5 S at 2.32 (×2), 2.34 (×2) and 2.89 Å and 4 W at 2.76 (×2), 3.27 and 3.31 Å. From it, that site's other neighbours are 1 S at 2.93 Å."}, {"method": "r²SCAN+rVV10, roughly, in the small cell", "above_the_lowest_eV": 0.36, "net_spin_μB": 0, "structure": "One Pd lies 0.47 Å along the normal and 0.06 Å sideways from a site of W, with 6 S at 2.28 (×2), 2.32, 2.86 (×2) and 2.90 Å and 6 W at 3.17 (×2), 3.22 (×2) and 3.28 (×2) Å."}, {"method": "r²SCAN+rVV10, roughly, in the small cell", "above_the_lowest_eV": 0.58, "net_spin_μB": 4, "structure": "One Pd lies 0.28 Å sideways from a site of W, with 6 S at 2.36 (×4) and 2.65 (×2) Å and 6 W at 2.99 (×2), 3.25 (×2) and 3.47 (×2) Å."}], "run_times": ["r²SCAN+rVV10 single point in our DFT code (48 atoms): 13 s on 4 vCPUs (AMD EPYC).", "r²SCAN+rVV10 rough relaxations of the search, up to eight in turn, in our DFT code, 22 runs (48 atoms): 70 to 1,249 s each on 4 vCPUs (AMD EPYC, Intel Xeon).", "relaxations with a learned potential, and not DFT (48 atoms): 12 s on one shared H100.", "relaxations with the learned potential PET-MAD, and not DFT (48 atoms): 135 s on 16 vCPUs (AMD EPYC).", "r²SCAN+rVV10 single point in our DFT code, 7 runs (108 atoms): 21 to 101 s each on 16 vCPUs (AMD EPYC, Intel Xeon).", "r²SCAN+rVV10 relaxation in our DFT code, 15 runs (108 atoms): 44 to 339 s each on 16 vCPUs (AMD EPYC, Intel Xeon).", "HSE06 single point in our DFT code (108 atoms): 15 s on one H200.", "HSE06 relaxation in our DFT code, 17 runs (108 atoms): 11 to 28 s each on one H200.", "HSE06 search for a lower electronic state in our DFT code, 5 runs (108 atoms): 33 to 58 s each on one H200.", "r²SCAN+rVV10 search for a lower electronic state in our DFT code, 5 runs (108 atoms): 162 to 1,118 s each on 16 vCPUs (AMD EPYC, Intel Xeon).", "screened hybrid single point in our DFT code (108 atoms): 20 s on one H200.", "screened hybrid single point with a search for a lower electronic state in our DFT code, 5 runs (108 atoms): 34 to 79 s each on one H200.", "rev-vdW-DF2 single point in our DFT code (108 atoms): 19 s on 16 vCPUs (AMD EPYC).", "rev-vdW-DF2 relaxation with a search for a lower electronic state in our DFT code, 5 runs (108 atoms): 87 to 221 s each on 16 vCPUs (Intel Xeon).", "r²SCAN+rVV10 spin–orbit single point in our DFT code (108 atoms): 9 s on one H200.", "r²SCAN+rVV10 spin–orbit single point with a search for a lower electronic state in our DFT code, 5 runs (108 atoms): 15 to 36 s each on one H200."]}